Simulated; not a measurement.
{"material": "amorphous Si₈₆Zr₁₄ oxynitride with 66% N", "nominal_atomic_percent": {"N": 39.64, "O": 20.42, "Si": 34.35, "Zr": 5.59}, "how_its_cells_were_made": "The learned potential PET-MAD-S 1.6 cooled 6 melts of about 99 atoms (starting temperature 3800 to 4300 K) at 83 to 94 K/ps, with its pressure corrected to DFT's, to 45% of their starting temperature, and then to 300 K in a few ps. VASP, in r²SCAN+rVV10 without spin, then relaxed each glass's atoms and volume at 0 K. Springs kept the hot anions from pairing. So fast a quench leaves more disorder than a real glass has, and the composition may really crystallise or unmix.", "cell": "Number 5 of 6. One cell's values scatter about the glass's.", "atoms_in_the_cell": {"N": 40, "O": 20, "Si": 34, "Zr": 6}, "structure": {"method": "A learned potential's quench, last relaxed in r²SCAN+rVV10 by our DFT code.", "cubic_cell_side_angstrom": 10.487, "positions_angstrom": {"N": [[9.24, 5.0, 4.08], [9.84, 7.34, 7.18], [4.27, 8.92, 9.42], [1.31, 4.32, 10.17], [6.09, 7.46, 0.72], [5.57, 9.14, 5.01], [6.36, 1.38, 4.23], [0.57, 2.69, 7.96], [1.58, 5.55, 7.53], [5.06, 2.26, 6.46], [0.64, 10.36, 5.23], [3.09, 3.62, 7.63], [2.84, 3.21, 1.89], [3.09, 8.0, 3.72], [8.38, 0.65, 9.54], [9.65, 0.07, 7.27], [10.32, 8.88, 9.5], [6.18, 2.05, 9.33], [4.82, 3.67, 4.02], [8.55, 3.74, 10.38], [0.14, 1.88, 0.2], [3.2, 5.61, 5.25], [6.84, 0.39, 7.05], [7.89, 8.53, 8.18], [5.62, 2.11, 1.73], [8.56, 6.21, 1.89], [8.08, 3.15, 2.89], [4.25, 6.35, 7.95], [0.06, 4.19, 1.8], [7.39, 5.95, 7.47], [10.07, 9.06, 3.09], [0.74, 6.84, 5.03], [7.96, 0.45, 2.06], [9.46, 2.34, 5.54], [2.2, 10.32, 2.73], [8.26, 3.31, 7.98], [5.57, 6.44, 3.89], [8.3, 10.25, 4.84], [7.49, 8.32, 3.03], [1.87, 10.28, 10.3]], "O": [[3.86, 1.05, 10.46], [5.23, 4.89, 6.36], [3.49, 0.3, 5.18], [8.3, 8.75, 0.56], [4.26, 0.7, 8.1], [8.95, 6.22, 9.5], [0.25, 1.29, 2.93], [2.07, 0.11, 7.89], [9.82, 4.74, 6.56], [6.27, 4.81, 9.19], [1.7, 8.05, 1.22], [2.03, 7.83, 8.97], [4.23, 8.94, 1.62], [7.16, 3.68, 5.36], [7.76, 7.49, 5.32], [3.59, 6.54, 0.1], [2.9, 8.55, 6.27], [5.05, 4.69, 1.59], [2.28, 5.75, 2.62], [6.14, 10.29, 0.3]], "Si": [[9.69, 3.19, 7.05], [0.7, 10.33, 3.51], [9.61, 0.62, 5.65], [3.58, 7.32, 9.17], [8.13, 10.2, 7.97], [9.31, 7.7, 8.89], [8.08, 7.34, 6.92], [3.77, 9.19, 5.04], [7.95, 4.93, 8.91], [0.32, 6.02, 6.52], [3.21, 5.25, 6.98], [8.98, 4.59, 2.39], [6.42, 7.82, 4.31], [5.71, 1.46, 7.76], [7.61, 7.51, 1.45], [5.39, 1.45, 0.21], [4.5, 3.36, 2.34], [3.28, 10.4, 9.26], [7.06, 1.8, 2.7], [8.56, 3.5, 4.55], [2.23, 6.54, 4.21], [5.23, 8.85, 0.31], [7.89, 10.3, 0.5], [4.81, 5.23, 4.79], [1.73, 4.5, 1.52], [1.31, 8.66, 10.24], [8.53, 9.74, 3.21], [7.9, 2.44, 9.4], [5.84, 2.77, 5.07], [6.66, 0.07, 5.31], [5.77, 5.56, 7.8], [1.61, 4.02, 8.47], [10.27, 3.54, 0.22], [2.71, 8.85, 2.26]], "Zr": [[9.34, 7.01, 3.76], [4.56, 6.49, 1.84], [1.0, 9.0, 6.76], [0.25, 0.7, 9.1], [3.04, 1.68, 6.66], [1.7, 1.43, 1.48]]}}, "density": {"method": "The volume that VASP's r²SCAN+rVV10 gave after the learned potential's quench.", "known_error": "It was 4% from the measured density (root mean square) in 45 oxide glasses and dense films.", "g_per_cm3": 3.43}, "thermal_conductivity": {"method": "Calculated by the harmonic theory of Allen and Feldman, in r²SCAN+rVV10 without spin, by our plane-wave PAW DFT code. That relaxed the cell's atoms again at its volume, to 0.003 eV/Å, and found its force constants by perturbation theory, at 500 eV and Γ. They were interpolated to 4×4×4 wavevectors, with the long-ranged forces of the Born charges. A mode's diffusivity sums its couplings to the others by the heat flux, and we gave that sum's delta function a Gaussian's standard deviation of 1.7 meV, which is four spacings of the lower half of the modes. The modes have Bose–Einstein statistics, and the structure is frozen at every temperature. Anharmonicity, the long free paths of sound waves, any electrons' heat and a film's interfaces are left out.", "known_error": "It usually reads low, and it failed its check on films. For about 55 bulk oxide glasses at room temperature, it gave a median 0.8 of the measured value, and 0.65 to 1.1 for eight in ten. About a quarter of those were measured as diffusivities, which we multiplied by our own heat capacities. For 19 oxide and nitride films the median was 0.8 too, but that range was 0.5 to 1.6, and it predicted the changes between one laboratory's films no better than assuming none. In–Zn and In–Ga–Zn oxides read 0.45 to 0.75, and no oxide of Hf or Zr could be checked. Other temperatures are nearly unchecked, and the cold values can be much lower still, as Si₃N₄'s was at 100 K.", "cautions": ["Some of these results are doubtful; see the notes after them."], "at_300_k_w_per_m_k": 1.1, "along_x_y_and_z_at_300_k_w_per_m_k": [1.13, 1.06, 1.12], "by_temperature_w_per_m_k": {"100 K": 0.415, "150 K": 0.658, "200 K": 0.847, "250 K": 0.991, "300 K": 1.1, "400 K": 1.25, "500 K": 1.34, "600 K": 1.4}, "notes_on_the_results": {"cautions": ["In this cell, halving or doubling the Gaussian changes the value at 100 K by 10%."]}}, "dielectric_response": {"method": "Perturbation theory in r²SCAN+rVV10 by our DFT code, on a shifted 2×2×2 mesh, with the ions' part from the harmonic modes at Γ. One soft mode can dominate that part in a cell.", "known_error": "These weren't themselves checked against measurements. In 356 oxide cells both constants were a median 2% above those of a method in VASP, whose static constant erred by about 25% against measured oxides. That one was 1.6 to 1.8 times too high for five of nine films with much La or Zr, and only 0.4 to 0.6 of the four highest measured constants, those of Nb₂O₅, SrTa₂O₆, LaLuO₃ and a bismuth borate.", "electronic_dielectric_constant": 4.11, "static_dielectric_constant": 9.99, "mean_born_charges_e": {"N": -2.47, "O": -2.14, "Si": 3.36, "Zr": 4.53}}, "run_times": ["r²SCAN+rVV10 relaxation, perturbation theory with a field and Allen–Feldman sums in our DFT code (100 atoms): 389 s on 16 vCPUs (AMD EPYC)."]}